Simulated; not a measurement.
{"formula": "Ba2MnV2O8(OH)", "space_group": "P2_1/m", "property": "surface energy and band edges", "of": {"face": "(1 0 -1)", "termination": "2 O (out of BaO2), with Ba (out of BaO2) at 0.18 Å and 2 V at 1.66 Å beneath it as cut"}, "method": {"name": "r²SCAN+U (U = 1.7 eV on Mn and 1 eV on V) on a slab", "program": "dft", "known_error": "Magnets with a gap are untested, and on ten faces of other crystals ionisation energies were on average 0.8 eV too low in r²SCAN and 0.4 eV off in HSE06, and up to 1.7 and 1.1 too low. No slab in those tests had a U."}, "notes": ["The slab was started in the crystal's magnetic order, and no other was tried at the face.", "The moments are sizes, for each element's outermost atoms, however deep those lie. Each is within a sphere whose radius is about 0.4 of its atom's shortest bond, so a change in that bond at the face changes the value by that alone.", "The cut isn't flat, but goes round some atoms.", "In the slab's middle, the orbitals that have a U started from the crystal's own filling. Near its faces they went on from a thinner slab's, which had started from that too. The free atoms were slightly shaken. The outer ions' other fillings weren't searched, and one may lie lower.", "The slab is bare and stoichiometric. A learned potential (PET-OMat) chose its cut and starting positions, from which r²SCAN+U relaxed it, with its middle held. A reconstruction may have been missed.", "The remaining notes are on the crystal's structure and ground state.", "In our tests on oxides, the gap in r²SCAN with a U missed measured ones by 0.5 eV on average, and was about as often too wide as too narrow.", "r²SCAN+U can choose the wrong magnetic order, or give one to a crystal that really has none."], "caution": "The crystal's structure or ground state is in some doubt; see the notes after the results.", "values": {"surface_energy_J_per_m2": 0.71, "ionisation_energy_eV": 5.22, "electron_affinity_eV": 4.22, "gap_at_face_eV": 1.0, "tensile_surface_stress_averaged_over_directions_N_per_m": 0.6, "outer_atoms_move_out_from_slab_middle_A": {"O": -0.11}, "moment_within_spheres_of_topmost_atoms_μB": {"Mn": 3.33}, "their_moment_within_spheres_in_the_crystal_μB": {"Mn": 3.35}}, "structure": {"cell": {"a": 7.884, "b": 6.213, "c": 9.057, "beta": 112.2}, "sites": [["Ba", "2e", 0.2661, 0.25, 0.7584], ["Ba", "2e", 0.6764, 0.25, 0.5895], ["Mn", "2a", 0, 0, 0], ["V", "2e", 0.0489, 0.25, 0.3311], ["V", "2e", 0.4487, 0.25, 0.1736], ["O", "2e", 0.2142, 0.25, 0.0504], ["O", "2e", 0.2686, 0.25, 0.4528], ["O", "2e", 0.5699, 0.25, 0.054], ["O", "2e", 0.8368, 0.25, 0.9389], ["O", "2e", 0.9273, 0.25, 0.4469], ["O", "4f", 0.0059, 0.0132, 0.2145], ["O", "4f", 0.4947, 0.5307, 0.7048], ["H", "2e", 0.7422, 0.25, 0.9877]], "relaxed_in": "r²SCAN+U (U = 1.7 eV on Mn and 1 eV on V)", "starting_structure": "a measured one from the Crystallography Open Database", "slab": {"atoms": 90, "thickness_A": 20.9, "surface_cell": {"a": 6.21, "b": 9.5, "gamma": 90.0}}}, "ground_state": {"method": "r²SCAN+U", "program": "dft", "energy_above_hull_meV_per_atom": 0, "magnetic_order": "ferromagnetic", "kind_of_order_is_decided_in_this_method": false}, "notes_on_the_results": {"notes": ["A calculation of the band edges in HSE06 failed.", "The cut breaks 16.9 Ba–O (2.74 to 2.84 Å) bonds per nm², besides 3.4 O–H (1.68 Å) contacts, for the two new faces together.", "Another cut of this face gives 0.83 J/m².", "The remaining notes are on the crystal's structure and ground state.", "The magnetic order is undecided, since the lowest states are too close to rank with confidence."]}, "run_times": {"this_property": ["The learned potential PET-OMat, first guess at the structure, which DFT may not use (30 atoms): 11 s on 4 vCPUs (AMD EPYC).", "The learned potential PET-OMat, screening and relaxations of candidate slabs, 4 runs: from 4.6 min (at most 96 atoms, 1 face) to 13 min (at most 96 atoms, 12 faces) on 16 vCPUs (AMD EPYC), summing to 29 min.", "r²SCAN+U relaxation in a fixed cell, 11 runs (spin-polarised): from 94 s (30 atoms, 100 k-points, 6 steps) to 5.5 min (90 atoms, 12 k-points, cell with vacuum, 14 steps) on 16 vCPUs, summing to 38 min.", "r²SCAN+U single point, 14 runs (spin-polarised): from 18 s (30 atoms, 100 k-points) to 3.8 min (90 atoms, 20 k-points, cell with vacuum) on 16 vCPUs, summing to 24 min.", "r²SCAN+U single point with band energies, 6 runs (spin-polarised): from 10 s (30 atoms, 24 k-points, bands at 1 k-point) to 13 min (90 atoms, 15 k-points, bands at 17 k-points, cell with vacuum) on 16 vCPUs, summing to 33 min.", "HSE06 single point with band energies (30 atoms, 24 k-points, bands at 1 k-point, spin-polarised): 42 s on 16 vCPUs (AMD EPYC).", "HSE06 single point, unfinished, 3 runs (60 atoms, spin-polarised, cell with vacuum): from 6.7 h to 10 h (both of those: 6 k-points) on 16 vCPUs, summing to 27 h.", "Together these used 460 vCPU-hours.", "These runs were for 4 cuts of its faces together."]}}